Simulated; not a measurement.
{"formula": "BaMg2N2", "space_group": "P-3m1", "property": "relaxed structure and formation energy", "method": {"name": "r²SCAN", "program": "dft", "known_error": "On compounds other than oxides and halides in our tests, it missed measured formation enthalpies by 0.06 eV per atom and volumes by 1.6% on average. Its competing phases and elements may have used one too. Put on one zero, their energies agreed within 0.13 meV per atom in nine of ten, but about one magnetic run in fifty ended in another state."}, "notes": ["A learned potential took the relaxation's first steps, and DFT finished it. No distortion of lower symmetry was looked for, except any that an order of spins or orbitals brings, so the crystal may be unstable against one.", "The hull is built from a list of measured and predicted phases of these elements, in the same method. Most of those were relaxed by a learned potential and then loosely by DFT, which in a few left the potential's cell as it was.", "The formation energy is relative to bcc Ba, hcp Mg and N₂ molecules.", "The relaxed crystal is itself among the listed phases, one from the Materials Project.", "The gap in r²SCAN is typically 20 to 30% too narrow, by our tests."], "structure": {"cell": {"a": 3.679, "c": 6.701}, "sites": [["Ba", "1a", 0, 0, 0], ["Mg", "2d", "1/3", "2/3", 0.3775], ["N", "2d", "1/3", "2/3", 0.7057]], "relaxed_in": "r²SCAN", "before_relaxation": {"source": "a calculated one from the Open Quantum Materials Database", "space_group": "P-3m1", "cell": {"a": 3.701, "c": 6.701}, "sites": [["Ba", "1a", 0, 0, 0], ["Mg", "2d", "1/3", "2/3", 0.3772], ["N", "2d", "1/3", "2/3", 0.7058]]}}, "values": {"formation_energy_eV_per_atom": -0.746, "energy_above_hull_meV_per_atom": 79, "cohesive_energy_eV_per_atom": 3.75, "band_gap_eV": 1.34, "gap_is_direct": false, "least_direct_gap_eV": 1.65, "density_g_per_cm3": 4.52, "volume_Å3_per_atom": 15.71, "magnetic_order": "none", "dimensions_of_bonding": 3, "is_polar": false, "nearest_neighbours_Å": {"Mg–N": 2.2, "Ba–N": 2.9}, "neighbours": {"Ba": "6 N at 2.90 Å [BaN₆ octahedron, angles 79 to 101°]", "Mg": "4 N at 2.20 Å [MgN₄ tetrahedron, angles 105 to 114°]", "N": "4 Mg at 2.20 Å and 3 Ba at 2.90 Å"}, "shortest_distances_of_other_pairs_Å": {"Mg–Mg": 2.68, "Ba–Mg": 3.3, "Ba–Ba": 3.68}, "lowest_mixture_of_other_formulas": [{"formula": "Mg3N2", "space_group": "Ia-3", "share_of_atoms": 0.667, "formation_energy_eV_per_atom": -0.922, "structure_is_from": "the Materials Project"}, {"formula": "Ba12N7", "space_group": "P2/m", "share_of_atoms": 0.298, "formation_energy_eV_per_atom": -0.624, "structure_is_from": "our own calculations"}, {"formula": "BaN2", "space_group": "C2/c", "share_of_atoms": 0.035, "formation_energy_eV_per_atom": -0.68, "structure_is_from": "the Materials Project"}], "energy_above_that_mixture_meV_per_atom": 79}, "notes_on_the_results": {"notes": ["Through its 6 N, Ba shares edges with 6 Ba and 6 Mg, and corners with 12 Mg. Through its 4 N, Mg shares edges with 3 Ba and 3 Mg, and corners with 6 Ba and 6 Mg (Mg–N–Mg 114°).", "Learned potentials relaxed some other structures of this formula and put them higher, and DFT didn't calculate them. The nearest is in space group I4/mcm, and is estimated to lie about 145 meV per atom higher.", "No moments survive from a start with parallel spins.", "The band gap is indirect, from Γ to M. The least direct gap lies at L."]}, "run_times": {"relaxation_and_ground_state": ["The learned potential PET-MAD, first guess at the structure, which DFT may not use (5 atoms): 17 s on 4 vCPUs (AMD EPYC).", "r²SCAN single point, 2 runs (5 atoms): 8 s (144 k-points, spin-polarised) and 11 s (576 k-points) on 4 vCPUs (AMD EPYC).", "r²SCAN relaxation (5 atoms, 144 k-points, 5 steps): 13 s on 4 vCPUs (AMD EPYC).", "r²SCAN single point with band energies, 2 runs (5 atoms, 144 k-points): 7 s (bands at 60 k-points) and 9 s (bands at 110 k-points) on 4 vCPUs (AMD EPYC).", "Together these used 4.3 vCPU-minutes."]}}